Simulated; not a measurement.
{"formula": "PdCrTaO6", "space_group": "P4_2nm", "property": "magnetic ordering temperature, exchange couplings and magnons", "method": {"name": "r²SCAN+U (U = 1 eV on Cr) fit to collinear orders' energies, with a classical Monte Carlo", "program": "The DFT code and UppASD 6.0.2", "known_error": "On oxides and fluorides with a U it was mostly too low, and came within a quarter of the measured ordering temperature for 7 of 9 in our first test but only 1 of 11 in a second, where it gave 0.1 to 2 times the measured one, and it was far too high for a ferromagnetic iodide."}, "notes": ["These values belong to the calculated collinear order, which may well not be the real one, and another order would have others.", "The couplings are from the energies of collinear orders, with the relaxed crystal held. 14 runs were made, in cells of up to 36 atoms. The k-meshes have 50 to 100 points.", "The model leaves out anisotropy, which can hold a collinear order against a small gain.", "The Curie–Weiss temperature is much rougher than an ordering temperature, and can have the wrong sign where couplings compete.", "A coupling's neighbours are the number of such pairs that an atom of its first site has, on average.", "With the same couplings, quantum spins S would have mean-field and Curie–Weiss temperatures (S + 1)/S times as large as these classical ones.", "With a U the couplings and magnons may still be too strong. Classical spins order too low, which can hide that in the temperature.", "The values leave out spin–orbit coupling.", "The remaining notes are on the crystal's structure and ground state.", "In our tests on oxides, the gap in r²SCAN with a U missed measured ones by 0.5 eV on average, and was about as often too wide as too narrow.", "r²SCAN+U can choose the wrong magnetic order, or give one to a crystal that really has none."], "caution": "Some of these results are doubtful; see the notes after them.", "values": {"neel_temperature_K": null, "mean_field_temperature_K": null, "curie_weiss_temperature_K": -69, "model_keeps_the_order": false, "magnon_bandwidth_meV": null, "mean_spins_with_what_they_induce_μB": {"Cr": 3.0}, "chief_couplings": [{"pair": "Cr–Cr", "distance_Å": 4.61, "neighbours": 4, "spins": "half opposed", "J_meV": -0.03}, {"pair": "Cr–Cr", "distance_Å": 5.61, "neighbours": 4, "spins": "half opposed", "J_meV": -1.5}, {"pair": "Cr–Cr", "distance_Å": 5.61, "neighbours": 4, "spins": "half opposed", "J_meV": -0.71}, {"pair": "Cr–Cr", "distance_Å": 6.52, "neighbours": 2, "spins": "opposed", "J_meV": -4.39}, {"pair": "Cr–Cr", "distance_Å": 9.13, "neighbours": 2, "spins": "parallel", "J_meV": -0.1}]}, "structure": {"cell": {"a": 4.612, "c": 9.13}, "sites": [["Pd", "2a", 0, 0, 0], ["Cr", "2a", 0, 0, 0.3339], ["Ta", "2a", 0, 0, 0.6654], ["O", "4c", 0.1934, 0.1934, 0.1695], ["O", "4c", 0.1955, 0.1955, 0.5022], ["O", "4c", 0.1974, 0.1974, 0.8293]], "relaxed_in": "r²SCAN+U (U = 1 eV on Cr)", "starting_structure": "a calculated one from the Alexandria database"}, "ground_state": {"method": "r²SCAN+U", "program": "dft", "energy_above_hull_meV_per_atom": 15, "magnetic_order": "antiferromagnetic"}, "notes_on_the_results": {"notes": ["They are fitted to E = −Σ J e·e over pairs of unit vectors, so a positive J favours parallel spins. There are 5 couplings, out to 9.1 Å, which take in those of longer bonds. The fit has no separate term for 3 bonds within that reach, the shortest at 6.52 Å, so their couplings are either missing or taken in by others. The fit misses the energies by 0.02 meV per spin, where those energies span 13 meV per spin.", "All of one atom's couplings add up to: Cr +8.58 meV. In such a sum each counts as positive where it favours this order. In the model, parallel spins lie 13 meV per spin above this order, with the structure held.", "Cooled in UppASD, the model ends in a spiral or canted state, 0.54 meV per spin below this order. That gain is 11.1% of the cooled state's energy. In that state the Cr–Cr pairs at 5.61 Å that are parallel in this order have a mean cosine of −0.29, and the Cr–Cr pairs at 5.61 Å that are opposed in this order have a mean cosine of −0.29.", "In a classical Monte Carlo (UppASD) the cooled state orders at 7.6 K, against 37 K in mean field. Since that state isn't the collinear order that was calculated, neither of its temperatures is given as a value."]}, "run_times": {"this_property": ["r²SCAN+U single point, 12 runs (36 atoms, spin-polarised): from 13 s (50 k-points) to 62 s (64 k-points) on 16 vCPUs, summing to 5.5 min.", "r²SCAN+U single point, 2 runs (18 atoms, 100 k-points, spin-polarised): 24 to 37 s each on 4 vCPUs (AMD EPYC).", "UppASD, classical Heisenberg Monte Carlo temperature scan with the model's ground state (4 spins and 32 couplings per cell, supercells of some thousands of spins): 21 s on 16 vCPUs (Intel Xeon).", "Together these used 98 vCPU-minutes."]}}